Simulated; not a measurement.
{"formula": "BaCuSF", "space_group": "P4/nmm", "property": "point defect", "of": {"defect": "F on S's site"}, "method": {"name": "HSE06 supercell at one k-point, with the atoms held where r²SCAN left them after a search in PBEsol, and corrected for its size", "program": "VASP 6.6.1, with our DFT code for the band gap and the permittivities, and pydefect 0.10.1 for the correction", "known_error": "This sort of defect wasn't checked systematically, but donors' levels deeper than 0.1 eV were 0.3 eV from measured ones on average, and anion vacancies' 0.5 eV."}, "notes": ["Charges from +1 to −1 were calculated, in a supercell of 64 atoms whose images lie 11.6 Å apart. There, at one mean-value k-point, away from Γ, VASP relaxed twelve defect structures with PBEsol, and then, with r²SCAN, the best at each charge that the defect held. A relaxation stops, often at its first step in the second functional, once it is predicted to gain under 4 meV more in the first or 8 meV in the second, and that gain is counted. One that runs out of steps may have up to 50 meV left. The size correction (after Kumagai and Oba) uses a static permittivity of 12.2 to 14.0 by axis.", "Only the nearest neighbours are listed, so longer bonds may be left out.", "The remaining notes are on the crystal's structure and ground state.", "r²SCAN puts Cu's and Ag's filled d levels too high, so such a compound's gap is typically 0.6 to 1.1 eV too narrow, and can close."], "caution": "Some of these results are doubtful; see the notes after them.", "structure": {"origin_choice": 2, "cell": {"a": 4.092, "c": 9.071}, "sites": [["Ba", "2c", 0.25, 0.25, 0.3209], ["Cu", "2a", 0.75, 0.25, 0], ["S", "2c", 0.25, 0.25, 0.8568], ["F", "2b", 0.75, 0.25, 0.5]], "relaxed_in": "r²SCAN", "starting_structure": "a calculated one from the Materials Project"}, "values": {"host_band_gap_eV": 2.76, "stable_charges": null, "transition_levels": [{"charges": "+1/-1", "above_valence_band_eV": null, "below_conduction_band_eV": null}]}, "ground_state": {"method": "r²SCAN", "program": "our DFT code", "energy_above_hull_meV_per_atom": 0, "magnetic_order": "none"}, "notes_on_the_results": {"notes": ["VASP then ran HSE06 on two of the defect's structures and on the perfect cell, with the atoms held. Those are the states that were stable in r²SCAN or might become so, and the hybrid hasn't tested any other charge. The valence-band top is the perfect cell's highest level, moved by r²SCAN's step from its k-point to the true top, and the gap of 2.8 eV is HSE06's by our DFT code.", "As the Fermi level rises through the gap, the defect's charge seems to go from +1 to −1. (+1/−1) isn't settled: at a charge of 0, its electron might trap itself in so polar a crystal, and no distortion that would trap it was calculated. Whatever that state's energy, the charges +1 and −1 cross 1.47 eV above the valence-band top and 1.30 eV below the conduction-band bottom, so the donor level is at least that deep. The charge of −1 may not be stable at all, since the state at a charge of 0 may lie lower.", "Counting from the valence-band top, the study from r²SCAN's energies, in the same gap, has (+1/−1) unsettled at 1.39 eV.", "At a charge of +1, it has 4 Ba at 2.86 Å and 4 F at 3.05 Å, where S had 4 Cu at 2.42 Å and 4 Ba at 3.31 Å (of which 4 Cu are now 3.51 Å away), and lies 1.0 Å off the site. At a charge of −1, it has 4 F at 2.73 to 2.76 Å, 5 Ba at 2.76 to 3.22 Å and 2 Cu at 3.33 Å, where S had 4 Cu at 2.42 Å and 4 Ba at 3.31 Å (of which 2 Cu are now 3.57 Å away), and lies 1.6 Å off the site, and 2 Cu atoms have moved 0.8 Å towards the defect's site.", "HSE06 often makes so wide a gap too narrow, by a few tenths of an eV or, in the widest, by over 2 eV, so levels may lie further from one edge or both than is given, and one just inside the true gap may be missed."]}, "run_times": {"this_property": ["Our DFT code, r²SCAN single point (8 atoms, 64 k-points): 16 s on 4 vCPUs (AMD EPYC 7R43).", "Our DFT code, HSE06 single point (8 atoms, 64 k-points): 10 s on 16 vCPUs (AMD EPYC).", "Our DFT code, r²SCAN single point with band energies (8 atoms, 128 k-points, bands at 4 k-points): 4 s on 4 vCPUs (AMD EPYC 9R45).", "Our DFT code, r²SCAN DFPT Γ-point phonons, permittivity and Born charges with their ground state (8 atoms, 100 k-points, further k-points of its own for the field's response): 63 s on 4 vCPUs (Intel Xeon 6975P-C).", "pydefect, finite-size charge corrections, 16 runs: 2 to 3 s each on 4 vCPUs (AMD EPYC), summing to 42 s.", "Its runs, timed or not, include those on the perfect crystal, and the semilocal search for the defect's structures."]}}